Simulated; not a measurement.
{"formula": "ZrPt", "space_group": "Cmcm", "property": "vacancy", "of": {"defect": "Zr vacancy", "charge": 0}, "method": {"name": "r²SCAN supercell, relaxed in a fixed cell", "program": "dft", "known_error": "In 25 pure metals the vacancy's energy was 0.3 eV from the measured one on average and up to 1.1 eV off; no alloy or metallic compound was checked, and of magnetic compounds only two oxides, whose O vacancies were 0.3 and 0.9 eV too high."}, "notes": ["It is in a supercell of 48 atoms that repeats every 10.3 Å.", "In the compound the chemical potential of Zr is at most its element's, and wherever it is lower, the vacancy costs less by as much.", "The values leave out spin–orbit coupling."], "values": {"formation_energy_with_its_atom_put_in_its_element_eV": 3.98, "the_same_with_no_atom_moved_eV": 4.16, "element_as": "ω-Zr (space group P6/mmm, lower in r²SCAN than its usual form)", "change_of_net_moment_muB": 0.0}, "structure": {"cell": {"a": 3.441, "b": 10.397, "c": 4.28}, "sites": [["Zr", "4c", 0, 0.1411, 0.25], ["Pt", "4c", 0, 0.4077, 0.25]], "relaxed_in": "r²SCAN", "starting_structure": "a calculated one from the Materials Project"}, "ground_state": {"method": "r²SCAN", "program": "dft", "energy_above_hull_meV_per_atom": 0, "magnetic_order": "none"}, "notes_on_the_results": {"notes": ["Relaxing moves the nearest atoms: 7 Pt by between 0.06 Å inwards and 0.14 Å outwards.", "A learned potential (PET-OMat) gave DFT its first guess. It also pushed the atoms around this vacancy to look for other minima, and the lowest that it reached in that way led DFT to a higher form. Also relaxed: the same site from a pushed guess, 0.29 eV higher (its largest move is Pt's 2.16 Å and its shortest new contact is Pt–Pt at 2.91 Å). That comparison is only on the relaxation's coarser k-points."]}, "run_times": {"this_property": ["The learned potential PET-OMat, relaxations of a supercell with a vacancy (47 atoms, 1 defect position): 23 s on 16 vCPUs (Intel Xeon).", "r²SCAN relaxation in a fixed cell, 3 runs (16 k-points): from 26 s (48 atoms, 5 steps) to 56 s (47 atoms, 6 steps) on 16 vCPUs (AMD EPYC), summing to 2.0 min.", "r²SCAN single point, 5 runs (47 atoms): from 30 s (16 k-points, spin-polarised) to 1.9 min (180 k-points) on 16 vCPUs (AMD EPYC), summing to 4.6 min.", "r²SCAN single point, 3 runs: from 6 s (4 atoms, 192 k-points) to 49 s (47 atoms, 16 k-points) on 4 vCPUs (AMD EPYC), summing to 75 s.", "Together these used 1.9 vCPU-hours.", "Its runs, timed or not, include those on the perfect crystal, but not any shared ones behind its element's energy."]}}